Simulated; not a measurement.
{"formula": "Y2ZnMnO6", "space_group": "P2_1/c", "property": "lattice thermal conductivity", "of": {"temperature_K": 300}, "method": {"name": "the phonons' Boltzmann equation with three-phonon, four-phonon and isotope scattering but none by spins, and wave-like tunnelling between branches, on forces from r²SCAN+U", "program": "The DFT code, phono3py 4.13 and FourPhonon 1.3, with our own scripts for the force constants", "known_error": "In our test of r²SCAN near 300 K on 44 crystals that are bonded in three dimensions, it lay typically 13% above single crystals' measured values and 50% above polycrystals', and one in ten was off by a factor of 2. None of those was a metal or a magnet, or held hydrogen."}, "notes": ["The crystal is taken as perfectly ordered, and any mixing of its elements on one kind of site, as in a solid solution, would usually lower the conductivity, and greatly if their masses differ widely.", "The conductivity is a mean over directions, for the perfect lattice as it is at 0 K, whether or not that survives to this temperature.", "The force constants were fitted to the forces in 70 randomly displaced supercells, with Born charges found by perturbation theory with PBEsol+U, on the crystal as relaxed in that, with a U of 3.9 eV on Mn.", "The forces are those of the ferromagnetic state that was calculated, at 0 K. Heat that the spins carry is left out, and so is their scattering of phonons. That scattering would lower the lattice's part, above all where the spins are disordered. In our test at 300 K, MnF₂, MnO and MnTe, and NiO and Fe₂O₃ with a U, came out at 0.7 to 1.4 times their measured conductivities, but Cr₂O₃ at 3.4 times.", "The strongest bonds set the cubic forces' share, which says little of a loosely held atom.", "The carriers' medians are weighted by the heat that each mode carries, and that of the free path needn't be the product of the other two. These medians follow whichever modes still carry the heat, so more scattering can raise them.", "Branches are counted from the lowest at each wavevector.", "The phonons' mesh has 315 wavevectors, and a listed mode's share of the heat is that of all its equivalent wavevectors together. The modes nearest Γ also stand for the longer waves that the mesh misses, so their shares, and those of the lowest frequencies, depend on the mesh.", "Tunnelling between branches is in the conductivity, and is left out of the shares of the heat and of the medians.", "The heat capacity and the diffusivity too are the vibrations' alone.", "Wavevectors q are in the reciprocal axes of the conventional cell.", "The remaining notes are on the crystal's structure and ground state.", "In our tests on oxides, the gap in r²SCAN with a U missed measured ones by 0.5 eV on average, and was about as often too wide as too narrow.", "r²SCAN+U can choose the wrong magnetic order, or give one to a crystal that really has none."], "values": {"conductivity_W_per_m_K": 5.0, "conductivity_by_axis_W_per_m_K": {"a": 4.9, "b": 4.7, "c": 5.1}, "principal_conductivities_W_per_m_K": [4.7, 4.8, 5.6], "isotopically_pure_conductivity_W_per_m_K": 5.1, "conductivity_in_100_nm_grains_W_per_m_K": 3.6, "conductivity_by_axis_within_one_100_nm_grain_W_per_m_K": {"a": 3.5, "b": 3.4, "c": 3.7}, "frequency_below_which_heat_is_carried_in_100_nm_grains_cm-1": {"50%": 84, "90%": 256}, "percent_of_heat_by_the_lowest_three_branches_in_100_nm_grains": 63, "lattice_thermal_diffusivity_mm2_per_s": 1.7, "isochoric_heat_capacity_MJ_per_m3_K": 2.94, "heat_carriers": {"median_free_path_nm": 37, "median_speed_km_per_s": 3.5, "median_lifetime_ps": 8.1, "percent_of_heat_capacity_that_carries_half_the_heat": 0.47}, "frequency_below_which_heat_is_carried_cm-1": {"50%": 68, "90%": 202}, "percent_of_heat_by_frequency_cm-1": {"0 to 50": 25, "50 to 100": 48, "100 to 150": 10, "150 to 200": 7, "200 to 250": 3, "250 to 300": 2, "300 to 350": 1, "over 350": 4}, "percent_of_heat_by_branch": {"1": 21, "2": 27, "3": 27, "4": 3, "5": 2, "6": 1, "7 to 60": 20}, "modes_that_carry_the_most_heat": [{"branch": 3, "at": "q = (1/9, 0, 0)", "equivalent_wavevectors": 2, "frequency_cm-1": 60, "speed_km_per_s": 6.8, "lifetime_ps": 22, "percent_of_heat": 4.8}, {"branch": 3, "at": "q = (1/9, 0, −1/5)", "equivalent_wavevectors": 2, "frequency_cm-1": 56, "speed_km_per_s": 6.7, "lifetime_ps": 22, "percent_of_heat": 4.3}, {"branch": 3, "at": "q = (0, 1/7, 0)", "equivalent_wavevectors": 2, "frequency_cm-1": 58, "speed_km_per_s": 6.6, "lifetime_ps": 15, "percent_of_heat": 3.3}, {"branch": 2, "at": "q = (0, 1/7, 0)", "equivalent_wavevectors": 2, "frequency_cm-1": 37, "speed_km_per_s": 4.2, "lifetime_ps": 35, "percent_of_heat": 3.3}, {"branch": 3, "at": "q = (0, 1/7, 1/5)", "equivalent_wavevectors": 4, "frequency_cm-1": 89, "speed_km_per_s": 6.7, "lifetime_ps": 8.2, "percent_of_heat": 3.0}, {"branch": 2, "at": "q = (0, 0, 1/5)", "equivalent_wavevectors": 2, "frequency_cm-1": 40, "speed_km_per_s": 4.3, "lifetime_ps": 33, "percent_of_heat": 2.9}, {"branch": 3, "at": "q = (1/9, 1/7, 0)", "equivalent_wavevectors": 4, "frequency_cm-1": 84, "speed_km_per_s": 6.4, "lifetime_ps": 7.7, "percent_of_heat": 2.6}, {"branch": 2, "at": "q = (1/9, 1/7, −1/5)", "equivalent_wavevectors": 4, "frequency_cm-1": 45, "speed_km_per_s": 3.7, "lifetime_ps": 21, "percent_of_heat": 2.4}], "heat_capacity_weighted_anharmonic_linewidth_percent_of_frequency": 2.2, "cubic_forces_at_classical_thermal_displacements_percent_of_harmonic": 14, "four_phonon_percent_of_heat_carrying_phonons_scattering": 7, "tunnelling_percent_of_conductivity": 10}, "structure": {"cell": {"a": 5.246, "b": 5.579, "c": 9.141, "beta": 124.71}, "sites": [["Y", "4e", 0.2298, 0.0713, 0.7487], ["Zn", "2a", 0, 0, 0], ["Mn", "2d", 0.5, 0, 0.5], ["O", "4e", 0.1518, 0.184, 0.4478], ["O", "4e", 0.2627, 0.7095, 0.4416], ["O", "4e", 0.3685, 0.0381, 0.2599]], "relaxed_in": "r²SCAN+U (U = 1.7 eV on Mn)", "starting_structure": "a calculated one from the Alexandria database"}, "ground_state": {"method": "r²SCAN+U", "program": "dft", "energy_above_hull_meV_per_atom": 0, "magnetic_order": "ferromagnetic"}, "notes_on_the_results": {"notes": ["The direction of the lowest principal value lies along b.", "The conductivity would be 7% higher without four-phonon scattering, and unchanged in the relaxation-time approximation.", "Our own correction for the longest sound waves, which phono3py's mesh samples poorly, gives 17% of the conductivity.", "The grains' walls are taken to scatter every phonon. The conductivity in grains includes 0.51 W/(m K) of tunnelling, which was calculated again with the walls' scattering added to the modes' widths. The values by axis within one grain include tunnelling.", "Tunnelling isn't calculated again for the mean values without four-phonon scattering and with one isotope of each element, but is held at 0.51 W/(m K).", "By the fitted force constants, the lowest optical mode at Γ is 104 cm⁻¹, with 67% of its kinetic energy on Y and 17% on O; and the lowest mode of the waves that double the cell, at q = (0, 0, 1/2), is 77 cm⁻¹, moving the atoms mostly along a, with 50% of its kinetic energy on Y, 22% on O, 16% on Zn and 12% on Mn. A mode can be low because its atoms are heavy, so these shares needn't show which atom is held most loosely.", "A separate calculation of its harmonic spectrum, by frozen waves, found no imaginary mode at its own wavevectors."]}, "run_times": {"this_property": ["Drawing of randomly displaced supercells: 2 s on 4 vCPUs (AMD EPYC).", "r²SCAN+U single point, 74 runs (spin-polarised): from 11 s (60 atoms, 6 k-points) to 40 s (100 atoms, 2×2×2 k-mesh) on 16 vCPUs (AMD EPYC), summing to 29 min.", "PBEsol+U single point (20 atoms, 48 k-points, spin-polarised): 14 s on 4 vCPUs (AMD EPYC).", "PBEsol+U single point (20 atoms, 200 k-points, spin-polarised): 15 s on 16 vCPUs (AMD EPYC).", "PBEsol+U relaxation (20 atoms, 48 k-points, spin-polarised, 6 steps): 12 s on 16 vCPUs (AMD EPYC).", "PBEsol+U single point with band energies, 2 runs (20 atoms, 200 k-points, spin-polarised): 23 s (bands at 48 k-points) and 29 s (bands at 116 k-points) on 16 vCPUs (AMD EPYC).", "PBEsol+U DFPT permittivity and Born charges with their ground state (20 atoms, 72 k-points, further k-points of its own for the field's response, spin-polarised): 54 s on 16 vCPUs (AMD EPYC).", "phono3py and FourPhonon, phonon Boltzmann transport with three-phonon scattering and randomly sampled four-phonon processes, after a fit of force constants to given forces (20 atoms, 315 three-phonon q-points): 5.7 min on 16 vCPUs (AMD EPYC).", "Together these used 9.7 vCPU-hours."]}}